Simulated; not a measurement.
{"formula": "Pd6Sn2As", "space_group": "P-62m", "property": "electron–phonon coupling and superconductivity", "method": {"name": "Harmonic phonons and their coupling to the electrons by linear response in r²SCAN, without spin–orbit coupling, and then the isotropic Eliashberg equations, with an assumed μ* of 0.13, the conventional value (arXiv:cond-mat/9604124), which we take at the phonons' root mean square energy", "program": "dft", "known_error": "In our tests on 39 superconductors it gave 0.3 to 5.5 times the measured transition temperature, and typically 1.3 times, on 20 its λ was typically 1.5 times the value inferred from experiment, and a few metals that hardly superconduct, or don't, got transitions of up to 12 K."}, "notes": ["The mesh of phonons stands for a supercell 14 Å wide. The electrons' smearing of 0.4 eV, with which the phonons were calculated, can hide a weak charge-density wave. For the sums over the Fermi surface, the phonons and their coupling were interpolated onto a much denser mesh.", "A transition temperature of zero means that none was found down to 0.1 K."], "structure": {"cell": {"a": 7.058, "c": 3.45}, "sites": [["Pd", "3f", 0.2602, 0, 0], ["Pd", "3g", 0.6155, 0, 0.5], ["Sn", "2c", "1/3", "2/3", 0], ["As", "1b", 0, 0, 0.5]], "relaxed_in": "r²SCAN", "starting_structure": "a calculated one from the Alexandria database"}, "values": {"electron_phonon_coupling_lambda": 0.23, "lambda_by_the_element_that_moves": {"Pd": 0.16, "Sn": 0.04, "As": 0.02}, "three_lowest_branches_share_of_lambda_percent": 44, "most_strongly_coupled_share_of_the_zone_that_gives_half_of_lambda_percent": 36, "superconducting_temperature_K": 0.0, "superconducting_temperature_at_other_mu_star_K": {"0.10": 0, "0.16": 0}, "superconducting_temperature_anisotropic_K": 0.0, "sommerfeld_coefficient_with_phonon_enhancement_mJ_per_K2_per_mol_of_formula_units": 5.1, "states_of_both_spins_at_fermi_level_per_eV_per_atom": 0.19, "plasma_energy_eV": 4.3, "root_mean_square_fermi_speed_1e6_m_per_s": 0.77, "coupling_weighted_logarithmic_mean_phonon_energy_meV": 8.7, "coupling_weighted_root_mean_square_phonon_energy_meV": 12, "lambda_times_mean_square_phonon_energy_meV2": 33, "phonon_energy_below_which_half_of_lambda_lies_meV": 9.0, "highest_phonon_energy_meV": 32}, "ground_state": {"method": "r²SCAN", "program": "dft", "energy_above_hull_meV_per_atom": 0, "magnetic_order": "none"}, "notes_on_the_results": {"notes": ["With an eighth of the points on the mesh for the Fermi surface, λ comes out within 1%. The full mesh's density of states is within 3% of the converged one. The phonons' own mesh wasn't refined."]}, "run_times": {"this_property": ["r²SCAN single point, 2 runs (9 atoms): 11 s (112 k-points) and 37 s (686 k-points) on 4 vCPUs (Intel Xeon).", "r²SCAN relaxation (9 atoms, 297 k-points, 2 steps): 22 s on 4 vCPUs (Intel Xeon).", "r²SCAN DFPT electron–phonon coupling with its ground state, Boltzmann resistivity and Eliashberg equations (9 atoms, 128 k-points, 16-point q-mesh, 3,456-point fine k- and q-mesh): 11 min on 60 vCPUs (Intel Xeon).", "Together these used 11 vCPU-hours."]}}